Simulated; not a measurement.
{"formula": "CaAgSb", "space_group": "Pnma", "property": "point defect", "of": {"defect": "Ho on Ca's site"}, "method": {"name": "r²SCAN supercell at one k-point, searched from several starting structures in PBEsol, corrected for its size, and set against HSE06's band edges, with the 4f electrons of Ho held in the core, as many as Ho³⁺ has", "program": "VASP 6.6.1, with our DFT code for the band edges and the permittivity, and pydefect 0.10.1 for the correction", "known_error": "This sort of defect wasn't checked systematically, but donors' levels deeper than 0.1 eV were 0.4 eV from measured ones on average, and anion vacancies' 0.6 eV; any level at which the 4f shell of Ho gains or loses an electron is missing, and so is any charge that needs one; formation energies were 0.5 eV off for Schottky and Frenkel pairs, nearly all in halides, and a like calculation of neutral oxygen vacancies was 0.8 eV off."}, "notes": ["Charges from +1 to −1 were calculated, in a supercell of 48 atoms whose images lie 11.5 Å apart. There, at one mean-value k-point, away from Γ, VASP relaxed eight defect structures with PBEsol, and then, with r²SCAN, the best at each charge that the defect held. A relaxation stops, often at its first step in the second functional, once it is predicted to gain under 4 meV more in the first or 8 meV in the second, and that gain is counted. One that runs out of steps may have up to 50 meV left. The size correction (after Kumagai and Oba) uses a static permittivity of 19 to 21 by axis.", "The 4f electrons of Ho are held in the core, so any band edge, level or trapping that they would bring is left out.", "A DX centre isn't ruled out, since the search has missed that deep state of charge −1 in other such donors. Only the nearest neighbours are listed, so longer bonds may be left out.", "The remaining notes are on the crystal's structure and ground state.", "A real form can lie above another if it is made at high pressure or temperature. DFT can also misrank two forms, as r²SCAN puts rutile above anatase, and hcp Co above bcc."], "caution": "The crystal's structure or ground state is in some doubt; see the notes after the results.", "structure": {"cell": {"a": 7.713, "b": 4.586, "c": 8.47}, "sites": [["Ca", "4c", 0.0223, 0.25, 0.1932], ["Ag", "4c", 0.1382, 0.25, 0.5634], ["Sb", "4c", 0.2566, 0.25, 0.8847]], "relaxed_in": "r²SCAN", "starting_structure": "a measured one from the Crystallography Open Database"}, "values": {"host_band_gap_eV": 0.42, "stable_charges": [1, 0], "further_charges_may_be_stable": true, "transition_levels": [{"charges": "+1/0", "above_valence_band_eV": 0.4, "below_conduction_band_eV": 0.02, "kind": "shallow donor"}], "formation_energy_with_fermi_level_at_valence_band_top_eV": {"+1": 0.65, "0": 1.05}, "formation_energy_with_fermi_level_in_mid_gap_eV": 0.86, "growth_for_these_energies": {"favours_the_defect": "most", "chemical_potentials_from_elements_at_0_K_eV": {"Ho": -1.75, "Ca": -1.42}, "in_equilibrium_with": ["elemental Ag", "solid HoSb from the Materials Project"]}}, "ground_state": {"method": "r²SCAN", "program": "our DFT code", "energy_above_hull_meV_per_atom": 7, "magnetic_order": "none"}, "notes_on_the_results": {"notes": ["Aligned by the mean electrostatic potential, HSE06's valence-band top lies 0.16 eV below r²SCAN's, and its conduction-band bottom 0.09 eV above r²SCAN's, whose gap is 0.16 eV with the supercell's settings. These values leave out spin–orbit coupling, which narrows the ground state's gap by 0.07 eV. Unless it is said below, a deep level stays put while those edges move, so its depth changes by that edge's shift.", "The level (+1/0) is shallow: no deeper state of its electron was found by a search that began in PBEsol, and a hydrogen-like model with a calculated band mass of 0.55 free-electron masses binds it by roughly 0.018 eV.", "At a charge of +1, it has 5 Sb at 3.09 to 3.25 Å and 6 Ag at 3.28 to 3.65 Å, where Ca had 5 Sb at 3.18 to 3.29 Å and 6 Ag at 3.26 to 3.67 Å.", "The remaining notes are on the crystal's structure and ground state.", "The crystal lies 7 meV per atom above another structure of this formula, one built by analogy with a form of CaAgAs, in space group P-62m.", "In r²SCAN, a gap as narrow as this crystal's is often half the real one, or less."]}, "run_times": {"this_property": ["Our DFT code, r²SCAN single point (12 atoms, 45 k-points): 9 s on 4 vCPUs (AMD EPYC).", "Our DFT code, HSE06 single point with band energies, 4 runs (12 atoms, 54 k-points): from 2.4 min (bands at 4 k-points) to 4.7 min (bands at 13 k-points) on 16 vCPUs (AMD EPYC), summing to 13 min.", "Our DFT code, r²SCAN single point with band energies (12 atoms, 72 k-points, bands at 4 k-points): 13 s on 4 vCPUs (AMD EPYC).", "Our DFT code, r²SCAN DFPT Γ-point phonons, permittivity and Born charges with their ground state (12 atoms, 144 k-points, further k-points of its own for the field's response): 4.0 min on 16 vCPUs (AMD EPYC).", "pydefect, finite-size charge corrections, 7 runs: 2 to 3 s each on 4 vCPUs (AMD EPYC), summing to 20 s.", "Its runs, timed or not, include those on the perfect crystal, and any on an element, but not those behind its hull of competing phases."]}}